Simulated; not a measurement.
{"formula": "Mg2ZnGa3", "space_group": "Fmmm", "property": "orbital make-up of the electronic states", "method": {"name": "r²SCAN, with Löwdin's projections of the states", "program": "our DFT code", "known_error": "In our tests on 61 crystals, our DFT code and VASP agreed within 0.05 eV on a centre and 1 point on a share nine times in ten, but another choice of orbitals often changes a share by 10 to 60% of itself, and typically moves a centre by 0.1 eV, or by 0.3 for an early metal's d and 0.7 for a metal's p."}, "notes": ["Our DFT code projects the states on free atoms' orbitals, made orthogonal by Löwdin's method, and our own script averages over energy, so counts and shares are approximate.", "A shell's centre is the mean energy of the middle 80% of its filled states, over all its element's atoms, and its marks are the means around their 10% and 90% points. Its count includes its share of the bonds, so a formally empty shell has one too.", "In our tests against measurement (in arXiv:1505.05245 and arXiv:2007.11150), r²SCAN put the d states of Zn and Cd 1.6 to 3.2 eV too high.", "Energies are from the Fermi level, and states are counted down to −17 eV. A shell may have gaps between its marks, so its centre is a mean and needn't be a level. Weight in a distant band can pull a mark far out, and the centre too.", "Densities of states are of both spins, and are converged to about 5%, except beside narrow peaks and in dips. Those at the Fermi level are averaged over about 0.1 eV, so beside a steep edge they take in its tail.", "The rest of the states lies in shells that aren't named, such as most elements' outer s, or in no orbital, as between the atoms. Most metals' empty p shells aren't projected on, so their neighbours' counts and shares take in part of that weight."], "caution": "The crystal's structure or ground state is in some doubt; see the notes after the results.", "values": {"filled_shells": {"Zn 3d": {"electrons_per_atom": 10.0, "centre_eV": -7.93, "lower_mark_eV": -8.2, "upper_mark_eV": -7.6}, "Ga 4s": {"electrons_per_atom": 1.3, "centre_eV": -6.79, "lower_mark_eV": -9.9, "upper_mark_eV": -2.0}, "Ga 4p": {"electrons_per_atom": 2.9, "centre_eV": -3.57, "lower_mark_eV": -7.9, "upper_mark_eV": -0.8}}, "states_at_the_fermi_level_per_eV_per_atom": 0.29, "mean_states_per_eV_per_atom_in_ranges_from_the_fermi_level": {"−1.5 to 0 eV": 0.29, "−0.3 to 0 eV": 0.27, "0 to 0.3 eV": 0.28, "0 to 1.5 eV": 0.32}, "shares_at_the_fermi_level_percent": {"Ga 4p": 58, "Ga 4s": 16, "Zn 3d": 1, "the rest": 26}, "states_at_the_fermi_level_per_eV_per_atom_of_its_element": {"Zn 3d": 0.012, "Ga 4s": 0.09, "Ga 4p": 0.33}}, "structure": {"cell": {"a": 6.643, "b": 8.604, "c": 15.047}, "sites": [["Mg", "8f", 0.25, 0.25, 0.25], ["Mg", "8g", 0.2481, 0, 0], ["Zn", "8i", 0, 0, 0.1667], ["Ga", "8i", 0, 0, 0.3313], ["Ga", "16m", 0, 0.2492, 0.0838]], "relaxed_in": "r²SCAN", "starting_structure": "a calculated one from the Alexandria database"}, "ground_state": {"method": "r²SCAN", "program": "our DFT code", "energy_above_hull_meV_per_atom": 57, "magnetic_order": "none"}, "repeats": [{"of": "the analysis of the shells", "report": ["Our own script projected VASP's r²SCAN states of our DFT code's structure on free atoms' orbitals, made orthogonal by Löwdin's method, so counts and shares are approximate.", "Filled states per atom, of the shells that this analysis covers, with their centre, and in brackets their mean energies around the 10% and the 90% mark: Zn 3d, 10.0 electrons at −7.94 eV (−8.19 to −7.66); Ga 4s, 1.3 electrons at −6.77 eV (−9.91 to −1.92); Ga 4p, 2.9 electrons at −3.57 eV (−7.91 to −0.78).", "Energies are from the Fermi level, and states are counted down to −17 eV. A shell may have gaps between its marks, and a little weight in a distant band can pull either one far out."]}, {"of": "the analysis of the Fermi level", "report": ["Our own script projected VASP's r²SCAN states of our DFT code's structure on free atoms' orbitals, made orthogonal by Löwdin's method, so counts and shares are approximate.", "States at the Fermi level, per eV and per atom of each element: Zn 3d 0.010, Ga 4s 0.091 and Ga 4p 0.336. So the states there are 1% Zn 3d, 16% Ga 4s, 58% Ga 4p and 25% in other orbitals.", "All the states, of both spins, per eV and atom: 0.288 at the Fermi level. Below it they average 0.269 over 0.3 eV and 0.292 over 1.5 eV, and above it 0.274 and 0.323.", "Within 1.5 eV of the Fermi level, and averaged over about 0.1 eV, that density is highest (0.38) at the upper end of that range. It is lowest (0.24) at −0.05 eV."]}], "notes_on_the_results": {"notes": ["Within 1.5 eV of the Fermi level the density of states, per eV and atom and averaged over about 0.1 eV, is highest (0.38) at the upper end of that range. Within 1.5 eV of the Fermi level it is lowest (0.25) at −0.05 eV.", "The remaining notes are on the crystal's structure and ground state.", "Another structure of this formula, one built by analogy with a form of Ca₂ZnGa₃, in space group Cm, lies 15 meV per atom below the crystal."]}, "run_times": {"this_property": ["Our DFT code, r²SCAN single point with density of states (12 atoms, 7×7×7 k-mesh, 13×13×13 k-mesh for the density of states): 37 s on 16 vCPUs (AMD EPYC)."]}}